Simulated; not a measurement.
{"formula": "HfZr3Cu4", "space_group": "Cm", "property": "optical response and colour of a metal", "method": {"name": "r²SCAN", "program": "dft", "known_error": "In our tests on 21 metals, its reflectance near 633 nm missed the measured one by 4 percentage points in the median, but by 19 to 28 in copper, TiN and AuAl₂, and in an earlier test by 38 in VN."}, "notes": ["The spectrum is that of independent particles, without local fields or spin–orbit coupling. The free electrons' damping isn't calculated, but taken as 0.1 eV. The transitions between bands are smeared by 0.1 eV, and their lifetimes, which would smooth peaks and dips, are left out.", "A reflectance is a flat surface's at normal incidence, and the colour is that of its mirror reflection in daylight. They and ε are means over polarisations. The film is free-standing and has that mean ε, and the sunlight is AM1.5G. The sphere is far smaller than the wavelength, and a value for a range is a mean over photon energy. The dip is the lowest clear local minimum from 390 to 750 nm, and its place is only rough.", "r²SCAN puts the filled d bands of Cu too high, so any transitions from them begin too low, in a true metal by some tenths of an eV.", "The lowest plasmon is taken as the first energy at which ε₁ rises through zero with an ε₂ under 2, or under 5 if that zero is sharp. The strongest peak of energy loss can lie far higher. Over 8 eV ε₁ often grazes zero, so the plasmon can be many eV wide, and another zero could have counted. Its energy hasn't been tested against measurement."], "values": {"unscreened_plasma_energy_of_free_electrons_eV": 2.44, "least_unscreened_plasma_energy_over_polarisations_eV": 2.16, "polarisation_of_plasmon_and_onset": "in the direction in which the crystal conducts best", "lowest_plasmon_eV": 14.91, "interband_onset_eV": null, "reflectance_percent": {"450 nm": 43, "550 nm": 55, "633 nm": 61, "650 nm": 62}, "permittivity_at_633_nm": {"ε1": -7.4, "ε2": 18}, "dip_in_reflectance": {"wavelength_nm": 410, "reflectance_percent": 40}, "interband_ε2": {"0.5 eV": 96, "0.75 eV": 59, "1 eV": 45, "1.25 eV": 36, "1.5 eV": 30, "2 eV": 18, "3 eV": 10, "5 eV": 7.5}, "plasmonic_quality_−ε1/ε2_at_633_nm": 0.4, "colour_CIELAB": {"L*": 79, "a*": 1, "b*": 13, "C*": 13}, "sunlight_absorbed_by_an_opaque_piece_percent": 40, "daylight_through_a_10_nm_film_percent": 30, "width_of_hyperbolic_range_eV": 0.0, "absorption_of_a_small_sphere_in_water_um2_per_um3": {"400 to 700 nm": 19, "700 to 1350 nm": 4.5}, "mean_interband_ε2_from_800_to_2500_nm": 49}, "structure": {"cell": {"a": 6.582, "b": 8.206, "c": 5.236, "beta": 103.09}, "sites": [["Hf", "2a", 0, 0, 0], ["Zr", "2a", 0.4975, 0, 0.028], ["Zr", "4b", 0.1366, 0.2776, 0.6107], ["Cu", "2a", 0.3059, 0, 0.4691], ["Cu", "2a", 0.8938, 0, 0.4584], ["Cu", "4b", 0.2868, 0.2505, 0.166]], "relaxed_in": "r²SCAN", "starting_structure": "a calculated one, made by putting other elements into a structure from the Materials Project or the Crystallography Open Database and relaxing it with the learned potential PET-OMat"}, "ground_state": {"method": "r²SCAN", "program": "dft", "energy_above_hull_meV_per_atom": 30, "magnetic_order": "none"}, "notes_on_the_results": {"notes": ["The free electrons' plasma energy is 2.44 eV (2.6 along b, 2.6 perpendicular to the ab plane and 2.2 along a). The plasmon is given for light polarised in the direction in which the crystal conducts best. That polarisation's ε₁ first rises through zero at 2.60 eV, but with an ε₂ of 10 that is too damped to count as a plasmon. The lowest zero that is sharp, or has little loss, is the plasmon at 14.91 eV.", "For light polarised in the direction in which the crystal conducts best, the ε₂ of the transitions between bands is already over 1 at 0.3 eV, the lowest energy that is looked at, so no onset is given. A clear window, in which it stays under 1 just above the plasmon, is looked for only where the plasmon lies under 5 eV.", "At 633 nm, by axis, ε is −9.8 + 24i at 32° from a, −8.5 + 15i at 46° from c and −3.9 + 16i along b. Depending on the polarisation, the reflectance runs from 55 to 65%, a contrast of 10 points.", "The absorption of a small sphere of it in water has no strong, clear peak between 0.5 and 5 eV, but rises to 69 μm² per μm³ by 5 eV. The sphere's plasmon needs ε₁ near −3.5 and a small ε₂.", "From 2.60 eV to 4.37 eV, ε₁ is negative for one polarisation and positive for another, and that is the widest of several such stretches. But to count as hyperbolic it has to be larger in size than ε₂ in both, and no such range is 0.05 eV wide. Within that stretch it comes nearest at 3.36 eV, where ε is −3.0 + 12i at 32° from a and 4.0 + 11i at 45° from c."]}, "run_times": {"this_property": ["r²SCAN single point with independent-particle optics (8 atoms, 490 k-points, 245-point k-mesh for the optics, 133 bands, k·p interpolation between the k-points): 2.2 min on 4 vCPUs (AMD EPYC)."]}}